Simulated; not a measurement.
{"formula": "TlAg2MoCl8", "space_group": "P-1", "property": "relaxed structure and formation energy", "method": {"name": "r²SCAN+U+rVV10 (U = 2.7 eV on Mo)", "program": "dft", "known_error": "On oxides and halides with a U in our tests, it missed measured formation enthalpies by 0.03 eV per atom and volumes by 2% on average. Its competing phases and elements may have used any of our builds. Put on one zero, their energies agreed within 0.13 meV per atom in nine of ten, but about one magnetic run in fifty ended in another state."}, "notes": ["DFT took every step of the relaxation. No distortion of lower symmetry was looked for, except any that an order of spins or orbitals brings, so the crystal may be unstable against one.", "The values with spin–orbit coupling rest on a further run, with no atom moved and the spins started along c. All the others leave it out.", "The hull is built from a list of measured and predicted phases of these elements, in the same method. Most of those were relaxed by a learned potential and then loosely by DFT, which in a few left the potential's cell as it was.", "The energies of the metals with a U, and of O₂, F₂ and Cl₂, each have a shift that is fitted to measured formation enthalpies.", "A label such as Cl1 counts that element's sites, in the structure's order.", "The formation energy is relative to hcp Tl, fcc Ag, Mo's fitted energy and Cl₂'s fitted energy.", "Our list of phases has no other structure of this formula, so none was compared.", "Its gap is called direct or indirect in the zone of the magnetic cell, which is twice as large as the crystal's primitive cell and folds its bands.", "r²SCAN+U+rVV10 can choose the wrong magnetic order, or give one to a crystal that really has none."], "caution": "Some of these results are doubtful; see the notes after them.", "structure": {"cell": {"a": 6.783, "b": 6.128, "c": 7.682, "alpha": 71.43, "beta": 89.88, "gamma": 78.53}, "sites": [["Tl", "1a", 0, 0, 0], ["Ag", "2i", 0.4974, 0.0093, 0.2555], ["Mo", "1b", 0, 0, 0.5], ["Cl", "2i", 0.0978, 0.2559, 0.2041], ["Cl", "2i", 0.1044, 0.2468, 0.6695], ["Cl", "2i", 0.3418, 0.7524, 0.5594], ["Cl", "2i", 0.353, 0.7575, 0.0636]], "relaxed_in": "r²SCAN+U+rVV10 (U = 2.7 eV on Mo)", "before_relaxation": {"source": "a calculated one from the Alexandria database", "space_group": "P-1", "cell": {"a": 6.312, "b": 7.098, "c": 8.816, "alpha": 69.4, "beta": 89.7, "gamma": 80.64}, "sites": [["Tl", "1a", 0, 0, 0], ["Ag", "2i", 0.4794, 0.3372, 0.1906], ["Mo", "1b", 0, 0, 0.5], ["Cl", "2i", 0.0842, 0.2336, 0.2457], ["Cl", "2i", 0.1309, 0.1909, 0.6354], ["Cl", "2i", 0.3447, 0.8002, 0.5236], ["Cl", "2i", 0.4497, 0.7297, 0.0721]]}}, "values": {"formation_energy_eV_per_atom": -0.917, "energy_above_hull_meV_per_atom": 18, "band_gap_eV": 1.05, "gap_is_direct": false, "least_direct_gap_eV": 1.13, "density_g_per_cm3": 4.49, "volume_Å3_per_atom": 24.67, "magnetic_order": "antiferromagnetic", "kind_of_order_is_decided_in_this_method": true, "net_moment_μB_per_formula_unit": 0.0, "formation_energy_with_spin_orbit_eV_per_atom": -0.907, "band_gap_with_spin_orbit_eV": 1.05, "dimensions_of_bonding": 2, "is_polar": false, "nearest_neighbours_Å": {"Mo–Cl": 2.46, "Tl–Cl": 2.51, "Ag–Cl": 2.7}, "neighbours": {"Tl": "6 Cl (2 at 2.51, 2 at 2.68 and 2 at 2.71 Å) [TlCl₆ octahedron, angles 80 to 100°]", "Ag": "6 Cl at 2.70 to 2.80 Å [AgCl₆ octahedron, angles 79 to 101°]", "Mo": "6 Cl (2 at 2.46, 2 at 2.48 and 2 at 2.49 Å) [MoCl₆ octahedron]", "Cl1 and Cl2": "1 Mo at 2.48 to 2.49 Å, 1 Tl at 2.68 to 2.71 Å and 1 Ag at 2.79 to 2.80 Å", "Cl3": "1 Mo at 2.46 Å and 2 Ag at 2.70 and 2.71 Å", "Cl4": "1 Tl at 2.51 Å and 2 Ag at 2.72 and 2.75 Å"}, "shortest_distances_of_other_pairs_Å": {"Ag–Ag": 3.72, "Tl–Mo": 3.84, "Ag–Mo": 3.86, "Tl–Ag": 3.93}, "lowest_mixture_of_other_formulas": [{"formula": "TlMoCl6", "space_group": "R3", "share_of_atoms": 0.667, "formation_energy_eV_per_atom": -1.094, "structure_is_from": "our own calculations"}, {"formula": "AgCl", "space_group": "Fm-3m", "share_of_atoms": 0.333, "formation_energy_eV_per_atom": -0.617, "structure_is_from": "the Materials Project"}], "energy_above_that_mixture_meV_per_atom": 18}, "notes_on_the_results": {"notes": ["The crystal's relaxation moved far from the starting structure.", "Through its 6 Cl, Tl shares edges with 4 Ag and 2 Mo. Through its 6 Cl, Ag shares edges with 2 Tl, 2 Ag and 2 Mo. Through its 6 Cl, Mo shares edges with 2 Tl and 4 Ag.", "The strongest bonds, judged by their lengths, form layers, and the shortest contact between those is Cl–Cl at 3.40 Å.", "Started from a learned potential's guess instead, DFT relaxes the crystal into another form, which isn't clearly lower.", "Occupations of the d shells' natural orbitals, out of 1 for each spin, with U = 2.7 eV on Mo: Mo, majority 0.99 × 2, 0.97, 0.37, 0.34 and minority 0.30, 0.28, 0.10 × 2, 0.07.", "The gap in r²SCAN+U+rVV10 may be too narrow, but a U on Mo or W can also open a gap in a crystal that is really a metal."]}, "run_times": {"relaxation_and_ground_state": ["The learned potential PET-MAD, first guess at the structure, which DFT may not use (12 atoms): 13 s on 4 vCPUs (AMD EPYC).", "r²SCAN+U+rVV10 single point, 54 runs: from 5 s (12 atoms, 36 k-points, spin-polarised) to 79 s (24 atoms, 56 k-points, spin-polarised, light settings) on 16 vCPUs, summing to 24 min.", "r²SCAN+U+rVV10 single point, 5 runs (12 atoms, 18 k-points, spin-polarised, light settings): 12 to 20 s each on 4 vCPUs (Intel Xeon), summing to 74 s.", "r²SCAN+U+rVV10 search for the lowest filling of the orbitals, 3 runs (12 atoms, spin-polarised, light settings): from 41 s (12 k-points) to 5.2 min (8 k-points) on 4 vCPUs (Intel Xeon), summing to 9.2 min.", "r²SCAN+U+rVV10 relaxation, 12 runs (spin-polarised): from 14 s (12 atoms, 144 k-points, 2 steps) to 6.1 min (24 atoms, 168 k-points, 7 steps) on 16 vCPUs, summing to 23 min.", "r²SCAN+U+rVV10 single point with band energies, 3 runs (24 atoms, spin-polarised): from 21 s (12 k-points, bands at 12 k-points) to 57 s (72 k-points, bands at 22 k-points) on 16 vCPUs, summing to 1.8 min.", "r²SCAN+U+rVV10+SOC single point with band energies (24 atoms, 12 k-points, bands at 12 k-points): 56 s on 16 vCPUs (Intel Xeon).", "Together these used 14 vCPU-hours."]}}